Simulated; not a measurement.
{"formula": "CaAuAs", "space_group": "P6_3/mmc", "property": "relaxed structure and formation energy", "method": {"name": "r²SCAN", "program": "dft", "known_error": "On compounds other than oxides and halides in our tests, it missed measured formation enthalpies by 0.06 eV per atom and volumes by 1.6% on average. Its competing phases and elements may have used any of our builds. Put on one zero, their energies agreed within 0.13 meV per atom in nine of ten, but about one magnetic run in fifty ended in another state."}, "notes": ["A learned potential took the relaxation's first steps, and DFT finished it. No distortion of lower symmetry was looked for, except any that an order of spins or orbitals brings, so the crystal may be unstable against one.", "The values with spin–orbit coupling rest on a further run, with no atom moved. All the others leave it out.", "The hull is built from a list of measured and predicted phases of these elements, in the same method. Most of those were relaxed by a learned potential and then loosely by DFT, which in a few left the potential's cell as it was.", "In our tests the cohesive energies of 22 transition metals missed by 0.4 eV per atom on average, and a compound carries its elements' errors in proportion.", "The states at the Fermi level are averaged over about 0.1 eV.", "The formation energy is relative to fcc Ca, fcc Au and black As (not its usual form)."], "values": {"formation_energy_eV_per_atom": -0.992, "energy_above_hull_meV_per_atom": 0, "cohesive_energy_eV_per_atom": 3.78, "band_gap_eV": 0.0, "states_at_fermi_level_per_eV_per_atom": 0.03, "unenhanced_sommerfeld_coefficient_mJ_per_K2_per_mol_of_atoms": 0.07, "density_g_per_cm3": 7.72, "volume_Å3_per_atom": 22.37, "magnetic_order": "none", "formation_energy_with_spin_orbit_eV_per_atom": -1.001, "band_gap_with_spin_orbit_eV": 0.0, "states_at_fermi_level_with_spin_orbit_per_eV_per_atom": 0.03, "dimensions_of_bonding": 3, "is_polar": false, "nearest_neighbours_Å": {"Au–As": 2.55, "Ca–As": 3.23}, "neighbours": {"Ca": "6 As at 3.23 Å and 6 Au at 3.23 Å [CaAs₆ octahedron, angles 86 to 94°]", "Au": "3 As at 2.55 Å and 6 Ca at 3.23 Å [AuAs₃ trigonal plane]", "As": "3 Au at 2.55 Å and 6 Ca at 3.23 Å"}, "shortest_distances_of_other_pairs_Å": {"Ca–Ca": 3.98}, "lowest_mixture_of_other_formulas": [{"formula": "CaAs", "space_group": "P-62m", "share_of_atoms": 0.5, "formation_energy_eV_per_atom": -1.288, "structure_is_from": "the Materials Project"}, {"formula": "CaAu6", "space_group": "C2/c", "share_of_atoms": 0.389, "formation_energy_eV_per_atom": -0.388, "structure_is_from": "OQMD"}, {"formula": "CaAs3", "space_group": "P-1", "share_of_atoms": 0.111, "formation_energy_eV_per_atom": -0.675, "structure_is_from": "the Materials Project"}], "energy_above_that_mixture_meV_per_atom": -122}, "structure": {"cell": {"a": 4.411, "c": 7.968}, "sites": [["Ca", "2a", 0, 0, 0], ["Au", "2c", "1/3", "2/3", 0.25], ["As", "2d", "1/3", "2/3", 0.75]], "relaxed_in": "r²SCAN", "before_relaxation": {"source": "a calculated one from the Alexandria database", "space_group": "P6_3mc", "cell": {"a": 4.455, "c": 7.994}, "sites": [["Ca", "2a", 0, 0, 0], ["Au", "2b", "1/3", "2/3", 0.2412], ["As", "2b", "1/3", "2/3", 0.7615]]}}, "notes_on_the_results": {"notes": ["The crystal's relaxation began in space group P6_3mc with 6 atoms in the primitive cell, and ended within 0.03 Å of the higher symmetry of space group P6_3/mmc.", "Through its 6 As, Ca shares faces with 2 Ca, edges with 6 Ca and 6 Au, and corners with 12 Ca (Ca–As–Ca 134°) and 6 Au. Through its 3 As, Au shares edges with 6 Ca, and corners with 6 Ca and 6 Au (Au–As–Au 120°).", "Learned potentials relaxed some other structures of this formula and put them higher, and DFT didn't calculate them. The nearest is in space group P-62m, and is estimated to lie about 70 meV per atom higher.", "The relaxed crystal is itself among the listed phases, one from the Materials Project, and the Materials Project or the COD lists a sample in that entry's space group, which needn't be the relaxed crystal's.", "No lower state came from starting with parallel spins.", "It has no gap, as the valence and conduction bands overlap, by at least 0.33 eV.", "With spin–orbit coupling it has no gap, as the valence and conduction bands overlap by at least 0.18 eV. Without it there is none, as they overlap by at least 0.33 eV. The two overlaps come from different k-points, so a change in them needn't all be the coupling's."]}, "run_times": {"relaxation_and_ground_state": ["The learned potential PET-MAD, first guess at the structure, which DFT may not use (6 atoms): 13 s on 4 vCPUs (AMD EPYC).", "r²SCAN single point, 5 runs (6 atoms): from 10 s (75 k-points, spin-polarised) to 16 s (600 k-points) on 4 vCPUs (AMD EPYC), summing to 61 s.", "r²SCAN relaxation, 4 runs (6 atoms): from 24 s (196 k-points, 6 steps) to 36 s (600 k-points, 5 steps) on 4 vCPUs (AMD EPYC), summing to 1.9 min.", "r²SCAN relaxation (6 atoms, 847 k-points, 3 steps): 9 s on 16 vCPUs (AMD EPYC).", "r²SCAN single point with band energies, 3 runs (6 atoms, 405 k-points): from 12 s (bands at 33 k-points) to 25 s (bands at 155 k-points) on 4 vCPUs (AMD EPYC), summing to 51 s.", "r²SCAN single point with band energies (6 atoms, 405 k-points, bands at 417 k-points): 14 s on 16 vCPUs (AMD EPYC).", "r²SCAN single point with density of states (6 atoms, 196 k-points, 1,568-point k-mesh for the density of states): 22 s on 4 vCPUs (AMD EPYC).", "r²SCAN+SOC single point with density of states (6 atoms, 196 k-points, 1,568-point k-mesh for the density of states): 53 s on 16 vCPUs (AMD EPYC).", "r²SCAN+SOC single point with band energies (6 atoms, 196 k-points, bands at 10 k-points): 27 s on 4 vCPUs (AMD EPYC).", "Together these used 39 vCPU-minutes."]}}